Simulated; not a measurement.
{"formula": "Ba3Nb2O8", "space_group": "R-3m", "property": "Seebeck coefficient against doping and temperature", "of": {"carriers": "electrons"}, "method": {"name": "Boltzmann equation at a constant relaxation time, on r²SCAN's bands with spin–orbit coupling", "program": "The DFT code and BoltzTraP2 26.3.1", "known_error": "In our only tests with gaps over 1 eV in r²SCAN, on three oxides and TiCoSb, whose gaps reach 2.2 eV, it fell short of all 14 measured coefficients, typically by a third."}, "notes": ["BoltzTraP2 interpolated the bands from 91 k-points that symmetry leaves distinct, and misses further points near the edges by about 3 meV.", "Each mass is that of one parabolic band with as many electrons and the same conductivity or Seebeck coefficient.", "The values without an axis are for grains of all orientations side by side.", "While one sign of carrier conducts, the coefficient depends on how the relaxation time changes with energy, and not on its length. The second set of values has scattering in proportion to the density of states, which in doped crystals missed measurements by more, nearly always falling short, and sometimes had the wrong sign.", "Doping only moves the Fermi level in the static crystal's bands, which is crude at 10²¹ per cm³. Phonon drag and polarons are left out, and whether the crystal can be so doped or so heated isn't calculated.", "The remaining notes are on the crystal's structure and ground state.", "In a wide-gap oxide of Ti, V, Nb, Ta, Mo or W, the gap in r²SCAN is typically 0 to 15% below the measured edge of absorption, by our tests."], "caution": "Some of these results are doubtful; see the notes after them.", "structure": {"cell": {"a": 6.062, "c": 21.362}, "sites": [["Ba", "3a", 0, 0, 0], ["Ba", "6c", 0, 0, 0.1993], ["Nb", "6c", 0, 0, 0.4056], ["O", "6c", 0, 0, 0.3196], ["O", "18h", 0.1663, 0.8337, 0.5655]], "relaxed_in": "r²SCAN", "starting_structure": "a measured one from the Crystallography Open Database"}, "values": {"net_doping_per_cm3": [1e+18, 1e+19, 1e+20, 1e+21], "seebeck_coefficient_microvolt_per_K": {"300 K": [-433, -251, -160, -107], "600 K": [-670, -474, -299, -155], "900 K": [-757, -560, -366, -186]}, "seebeck_coefficient_with_scattering_by_density_of_states_microvolt_per_K": {"300 K": [-347, -160, -1, 4], "600 K": [-496, -299, -115, 1], "900 K": [-592, -394, -200, -41]}, "seebeck_coefficient_by_axis_microvolt_per_K": {"a": {"300 K": [-427, -244, -148, -105], "600 K": [-659, -464, -290, -154], "900 K": [-753, -556, -362, -186]}, "c": {"300 K": [-451, -271, -189, -111], "600 K": [-693, -498, -318, -159], "900 K": [-766, -568, -372, -186]}}, "conductivity_over_relaxation_time_1e18_per_ohm_m_s": {"300 K": [0.05, 0.48, 3.3, 20], "600 K": [0.025, 0.25, 2.3, 17], "900 K": [0.017, 0.17, 1.7, 14]}, "conductivity_over_relaxation_time_by_axis_1e18_per_ohm_m_s": {"a": {"300 K": [0.057, 0.54, 3.5, 20], "600 K": [0.026, 0.26, 2.3, 17], "900 K": [0.017, 0.17, 1.7, 14]}, "c": {"300 K": [0.037, 0.36, 2.8, 21], "600 K": [0.023, 0.23, 2.2, 18], "900 K": [0.017, 0.17, 1.6, 14]}}, "fermi_level_above_the_conduction_band_bottom_eV": {"300 K": [-0.06, 0.01, 0.09, 0.19], "600 K": [-0.23, -0.11, 0.02, 0.16], "900 K": [-0.44, -0.27, -0.08, 0.11]}, "conductivity_mass_in_electron_masses": {"300 K": [0.56, 0.59, 0.85, 1.4], "600 K": [1.1, 1.1, 1.2, 1.6], "900 K": [1.6, 1.6, 1.7, 2.0]}, "seebeck_mass_in_electron_masses": {"300 K": [0.63, 0.68, 1.4, 3.9], "600 K": [2.0, 2.0, 2.3, 3.2], "900 K": [2.6, 2.6, 2.6, 2.8]}, "highest_power_factor_over_relaxation_time_1e10_W_per_m_K2_s": {"300 K": 23, "600 K": 42, "900 K": 49}, "doping_at_that_power_factor_per_cm3": {"300 K": 1e+21, "600 K": 1e+21, "900 K": 1e+21}, "seebeck_coefficient_at_that_power_factor_microvolt_per_K": {"300 K": -107, "600 K": -155, "900 K": -186}, "gap_of_these_bands_eV": 5.27}, "ground_state": {"method": "r²SCAN", "program": "dft", "energy_above_hull_meV_per_atom": 24, "magnetic_order": "none"}, "notes_on_the_results": {"notes": ["The bands have a gap of 5.27 eV, against a gap of 5.27 eV without spin–orbit coupling.", "Within 0.3 eV of their bottom, the conduction bands have minima at Γ (one valley), at the zone-boundary point k = (0.5, 0, 0.5) (3 valleys, 0.12 eV higher), at Γ (one valley, 0.14 eV higher) and at Γ (one valley, 0.17 eV higher). Here k is in the reciprocal axes of the conventional cell. Valleys with a barrier of under 15 meV between them count as one.", "The highest power factor is sought among the dopings of 10¹⁷ to 10²¹ per cm³ that give the coefficient the carriers' own sign, and leave the Fermi level within 0.5 eV of the gap. At 300, 600 and 900 K it is still rising at one of those limits."]}, "run_times": {"this_property": ["r²SCAN+SOC single point with band energies, 3 runs (13 atoms, 50 k-points): from 26 s (bands at 16 k-points) to 69 s (bands at 87 k-points) on 16 vCPUs (AMD EPYC), summing to 2.1 min.", "BoltzTraP2, band interpolation and Boltzmann transport (13 atoms, 19 bands, 91 irreducible k-points): 6 s on 4 vCPUs (AMD EPYC).", "BoltzTraP2, band interpolation and search for valleys (13 atoms, 19 bands, 91 irreducible k-points): 3 s on 4 vCPUs (AMD EPYC).", "Together these used 34 vCPU-minutes."]}}